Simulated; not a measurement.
{"material": "amorphous SiO₂/largely crystalline HfO₂ with an oxide layer of 50% Hg and 50% Lu", "family": "dipole layers between amorphous silica and largely crystalline hafnia", "design": {"dopant": "Lu", "codopant": "Hg", "share": 50}, "added_cations_1e14_per_cm2": {"Hg": 3.63, "Lu": 3.63}, "method": "Learned potentials made this structure. NEP89 quenched the two films, and PET-MAD relaxed them, and then, with every mass set to 25 u, melted the middle of the stack at 5000 K, held it at 3200 K for 4.5 ps, cooled it to 1400 K in 9 ps and then to 100 K, and relaxed it. r²SCAN at 500 eV (PAW, Γ point, dipole correction) then relaxed it for up to 12 steps, towards 0.12 eV/Å. Atoms tagged 0 stayed where the potentials put them, and those tagged 2 moved as one body. The undoped stacks' and crystalline oxides' values were calculated beforehand in the DFT code, with the same PAW files. A threshold shift is the vacuum step of a blank, which is the same stack with a layer of HfO₂, less this stack's.", "check_against_measurements": "This method missed its check: for six elements, differences between mean shifts were 0.32 V off, where 0.25 was allowed and predicting no change gives 0.44. That supports a large change's direction, and not its size. The other quantities are unchecked. No measured shift was compared for Hg. No measured shift was compared for Lu.", "limits": "There is no silicon channel, gate metal or fixed charge, and the layer was put at the interface by hand. The potentials have no explicit long-range electrostatics. PET-MAD's energies favour large dipoles more than r²SCAN's do, so it probably exaggerates differences between layers. The slab's free faces can set its gap. The melt's height is fixed by an assumed volume for each oxide, which the added thickness mostly repeats.", "note": "This is one small glass. Its step scatters from glass to glass by 0.6 to 1.2 V, depending on the layer, so only the mean of many is a prediction. A state's shares are as the DFT code divides it among the atoms, and another division would give other shares.", "zero_of_the_shifts": "The blank only adds HfO₂ to HfO₂, which should shift nothing, yet its vacuum step lies 0.26 ± 0.05 V from that of the stack with no layer, for an unknown cause. So the zero of these shifts is unsure by about that much, and those from the blank were mostly more negative than the measured ones.", "r2SCAN": {"vacuum_step_hafnia_less_silica_eV": -1.134, "slab_gap_eV": 1.721, "highest_filled_state_shares": {"O": 0.92, "Si": 0.0, "Hf": 0.03, "Lu": 0.04, "Hg": 0.0}, "lowest_empty_state_shares": {"O": 0.45, "Si": 0.01, "Hf": 0.02, "Lu": 0.01, "Hg": 0.5}, "threshold_shift_V": -0.391, "largest_force_left_eV_per_angstrom": 4.023, "dopants": {"Hg": {"effective_coordination_number": 2.74, "oxygen_bond_angstrom": 2.113, "share_of_its_oxygens_on_Si": 0.4, "share_of_its_oxygens_on_Hf": 0.6}, "Lu": {"effective_coordination_number": 4.93, "oxygen_bond_angstrom": 2.172, "share_of_its_oxygens_on_Si": 0.3, "share_of_its_oxygens_on_Hf": 0.8}}, "Si_O_Si_bridges": 45, "oxygens_on_one_Si": 7, "O_O_bonds": 0}, "structure_from_the_learned_potentials": {"cell_angstrom": [10.5, 10.5, 29.0], "elements": "O Si Si O O O Si O O O O Si O Si Si O Si Si O O O Si Si O O O O O O O O O Si O O O Si Si O O O Si O O O O Si O Si O Si O O O O Si O O Si Si O O Si Si O O Si O Si O O O Hf O O Hf O O Hf O O O Hf Hf Hf O O Hf O O Hf O O Hf O O O Hf O O O O O O Hf Hf O O O O O O O O O O O Hf Hf O O O O O O Hf Hf O O Hf O O Hf Hf Hf O O O O Hf O Hf Hf Hf Lu Hg Hg O O O Hg Lu O O O O O O Hg O Lu Lu", "tags": "110111100111101011111011101101111001010000000011000001100111110010010000122122112221122122111222111111122111211212221221112122122211222221111221111111111111111111", "positions_angstrom": [[1.634, 2.708, 9.621], [2.051, 8.358, 9.361], [0.545, 3.571, 8.82], [1.259, 3.372, 12.22], [10.132, 4.284, 9.942], [8.356, 1.658, 12.654], [5.033, 1.901, 11.746], [4.433, 6.752, 5.233], [5.133, 9.379, 5.729], [7.225, 9.654, 9.479], [4.843, 5.461, 9.477], [8.663, 4.81, 10.366], [9.6, 9.923, 13.451], [8.955, 9.348, 6.87], [4.19, 9.872, 13.444], [5.259, 4.156, 5.289], [8.952, 9.331, 14.858], [6.816, 8.547, 13.241], [9.38, 7.806, 15.172], [5.35, 1.048, 10.41], [8.489, 4.368, 11.912], [8.358, 6.497, 8.124], [2.187, 9.817, 11.236], [7.843, 3.731, 14.273], [3.67, 2.71, 11.396], [4.256, 7.725, 7.671], [8.728, 6.347, 9.724], [5.404, 0.162, 17.436], [6.817, 6.023, 8.047], [4.77, 0.812, 12.907], [7.417, 9.628, 12.15], [5.206, 8.646, 13.083], [6.269, 0.483, 9.245], [9.848, 2.943, 7.846], [9.446, 10.3, 8.084], [2.828, 9.44, 12.664], [4.066, 5.213, 5.667], [2.059, 2.452, 11.196], [5.896, 3.523, 7.7], [5.955, 1.586, 5.774], [10.474, 4.151, 5.557], [6.244, 3.152, 6.154], [1.408, 8.662, 7.907], [2.59, 8.597, 5.666], [10.284, 9.016, 5.944], [8.441, 7.936, 7.444], [7.728, 3.18, 12.797], [9.388, 0.165, 10.787], [6.064, 0.06, 6.388], [7.864, 3.404, 5.967], [1.165, 8.214, 6.374], [2.559, 4.74, 5.22], [1.379, 4.453, 7.723], [7.618, 1.449, 9.11], [1.75, 0.855, 11.357], [1.242, 4.994, 6.171], [0.971, 6.608, 6.203], [2.598, 6.806, 9.349], [8.705, 0.116, 12.278], [8.571, 0.128, 9.397], [6.181, 2.946, 12.212], [7.268, 4.187, 9.765], [9.262, 3.897, 6.632], [3.867, 6.323, 8.46], [3.15, 9.476, 9.905], [5.434, 0.229, 7.888], [4.122, 8.143, 6.073], [1.086, 8.691, 10.671], [6.134, 4.733, 8.761], [9.126, 5.378, 7.273], [7.634, 10.082, 6.231], [3.843, 5.244, 7.266], [1.604, 3.511, 19.928], [5.457, 7.767, 21.964], [5.456, 10.49, 21.77], [0.086, 0.251, 17.155], [8.956, 7.766, 21.962], [7.208, 5.28, 23.725], [1.752, 7.187, 19.149], [10.43, 5.4, 15.269], [8.959, 10.49, 21.771], [0.206, 2.839, 23.775], [8.956, 3.987, 23.352], [0.368, 4.123, 16.914], [6.625, 3.95, 17.251], [3.705, 5.281, 23.725], [8.954, 2.516, 21.962], [5.385, 7.506, 19.105], [3.706, 8.089, 23.777], [7.206, 2.839, 23.78], [8.891, 5.725, 19.126], [10.227, 2.222, 17.259], [6.307, 5.465, 15.868], [8.958, 9.236, 23.354], [0.207, 8.088, 23.776], [0.207, 0.031, 23.727], [2.397, 7.656, 17.325], [8.821, 2.258, 18.971], [2.026, 3.861, 18.101], [9.314, 0.18, 18.689], [6.525, 9.194, 19.502], [0.816, 9.26, 16.009], [0.91, 8.957, 19.431], [0.205, 5.281, 23.725], [1.957, 3.986, 23.351], [0.814, 7.215, 15.992], [3.614, 6.815, 20.045], [5.476, 5.367, 18.451], [7.206, 0.029, 23.727], [7.268, 1.326, 20.147], [2.071, 0.48, 17.723], [8.958, 5.24, 21.767], [0.136, 6.451, 20.192], [1.957, 10.489, 21.77], [5.457, 5.241, 21.769], [5.457, 2.516, 21.964], [5.097, 7.849, 17.238], [5.457, 3.987, 23.352], [7.206, 6.652, 22.251], [0.673, 1.632, 20.082], [2.407, 6.47, 14.865], [7.54, 3.969, 19.348], [1.957, 2.515, 21.962], [7.21, 6.671, 20.146], [3.706, 2.84, 23.778], [3.706, 1.4, 22.253], [5.359, 4.069, 19.93], [7.207, 8.088, 23.779], [1.956, 5.24, 21.768], [1.957, 9.236, 23.353], [8.568, 4.835, 17.142], [3.706, 1.241, 20.212], [0.206, 6.651, 22.251], [5.457, 9.237, 23.354], [0.205, 1.4, 22.252], [1.956, 7.767, 21.96], [3.706, 0.03, 23.728], [10.137, 3.952, 19.238], [0.551, 6.097, 17.706], [2.174, 0.01, 19.644], [1.693, 3.354, 15.518], [7.206, 1.401, 22.253], [3.706, 6.652, 22.251], [5.487, 0.524, 19.379], [8.241, 5.776, 14.921], [4.568, 5.614, 12.526], [3.59, 2.881, 15.867], [5.396, 2.597, 18.648], [8.844, 7.527, 18.316], [4.099, 10.068, 15.008], [1.825, 4.807, 13.596], [6.687, 0.817, 15.994], [8.909, 0.023, 15.95], [5.585, 2.669, 15.876], [7.343, 7.058, 13.324], [7.262, 9.348, 14.651], [3.842, 9.374, 19.222], [7.67, 2.142, 17.347], [4.417, 6.233, 15.55], [3.502, 3.878, 20.345], [8.612, 8.971, 19.735], [3.609, 9.421, 16.942]]}, "structure_after_r2SCAN": {"cell_angstrom": [10.5, 10.5, 29.0], "elements": "O Si Si O O O Si O O O O Si O Si Si O Si Si O O O Si Si O O O O O O O O O Si O O O Si Si O O O Si O O O O Si O Si O Si O O O O Si O O Si Si O O Si Si O O Si O Si O O O Hf O O Hf O O Hf O O O Hf Hf Hf O O Hf O O Hf O O Hf O O O Hf O O O O O O Hf Hf O O O O O O O O O O O Hf Hf O O O O O O Hf Hf O O Hf O O Hf Hf Hf O O O O Hf O Hf Hf Hf Lu Hg Hg O O O Hg Lu O O O O O O Hg O Lu Lu", "tags": "110111100111101011111011101101111001010000000011000001100111110010010000122122112221122122111222111111122111211212221221112122122211222221111221111111111111111111", "positions_angstrom": [[1.635, 2.743, 9.655], [2.05, 8.346, 9.356], [0.545, 3.571, 8.82], [1.093, 3.219, 12.318], [10.158, 4.314, 9.932], [8.097, 1.528, 12.624], [4.953, 1.952, 11.743], [4.433, 6.752, 5.233], [5.133, 9.379, 5.729], [7.174, 9.698, 9.519], [4.845, 5.458, 9.474], [8.674, 4.79, 10.325], [9.58, 9.962, 13.451], [8.955, 9.348, 6.87], [4.142, 9.933, 13.478], [5.259, 4.156, 5.289], [9.106, 9.37, 14.942], [6.71, 8.458, 13.373], [9.178, 7.688, 15.018], [5.357, 1.23, 10.361], [8.531, 4.238, 11.849], [8.358, 6.497, 8.124], [2.163, 9.797, 11.221], [7.749, 3.814, 14.163], [3.568, 2.746, 11.524], [4.256, 7.725, 7.671], [8.718, 6.339, 9.73], [5.306, 0.152, 17.48], [6.817, 6.023, 8.047], [4.821, 0.811, 12.865], [7.432, 9.351, 12.177], [5.114, 8.66, 13.196], [6.259, 0.545, 9.23], [9.848, 2.943, 7.846], [9.446, 10.3, 8.084], [2.795, 9.502, 12.671], [4.066, 5.213, 5.667], [1.974, 2.427, 11.234], [5.896, 3.523, 7.7], [5.955, 1.586, 5.774], [10.474, 4.151, 5.557], [6.244, 3.152, 6.154], [1.408, 8.662, 7.907], [2.59, 8.597, 5.666], [10.284, 9.016, 5.944], [8.441, 7.936, 7.444], [7.737, 3.109, 12.724], [9.311, 0.141, 10.806], [6.064, 0.06, 6.388], [7.864, 3.404, 5.967], [1.165, 8.214, 6.374], [2.559, 4.74, 5.22], [1.379, 4.453, 7.723], [7.632, 1.469, 9.071], [1.699, 0.826, 11.295], [1.242, 4.994, 6.171], [0.971, 6.608, 6.203], [2.585, 6.795, 9.336], [8.611, -0.018, 12.284], [8.549, 0.13, 9.386], [6.066, 3.096, 12.261], [7.269, 4.176, 9.761], [9.262, 3.897, 6.632], [3.867, 6.323, 8.46], [3.153, 9.455, 9.914], [5.434, 0.229, 7.888], [4.122, 8.143, 6.073], [1.072, 8.67, 10.661], [6.134, 4.733, 8.761], [9.126, 5.378, 7.273], [7.634, 10.082, 6.231], [3.843, 5.244, 7.266], [1.294, 3.862, 20.119], [5.198, 7.772, 21.989], [5.197, 10.495, 21.795], [-0.168, 0.446, 17.103], [8.698, 7.772, 21.987], [6.95, 5.286, 23.75], [1.501, 7.173, 19.02], [10.258, 5.301, 15.311], [8.7, 10.495, 21.796], [-0.053, 2.845, 23.8], [8.698, 3.993, 23.377], [0.237, 4.234, 17.074], [6.35, 3.862, 17.318], [3.447, 5.286, 23.75], [8.696, 2.521, 21.987], [5.155, 7.495, 19.19], [3.447, 8.094, 23.802], [6.947, 2.844, 23.805], [8.569, 5.791, 19.256], [10.024, 2.357, 17.272], [5.94, 5.336, 15.669], [8.699, 9.242, 23.379], [-0.052, 8.094, 23.802], [-0.051, 0.036, 23.752], [2.065, 7.87, 17.156], [8.607, 2.302, 19.038], [1.777, 4.524, 18.356], [9.172, 0.252, 18.654], [6.255, 9.17, 19.566], [0.197, 9.323, 15.763], [0.762, 8.911, 19.532], [-0.053, 5.286, 23.75], [1.698, 3.992, 23.377], [0.581, 7.235, 15.878], [3.356, 6.828, 20.026], [5.204, 5.331, 18.396], [6.948, 0.035, 23.752], [7.062, 1.266, 20.147], [1.793, 0.389, 17.656], [8.7, 5.246, 21.793], [0.04, 6.258, 20.176], [1.699, 10.495, 21.795], [5.198, 5.246, 21.794], [5.198, 2.521, 21.99], [4.83, 7.794, 17.27], [5.198, 3.992, 23.377], [6.947, 6.657, 22.276], [0.398, 1.788, 20.089], [2.13, 6.422, 14.743], [7.273, 3.924, 19.412], [1.698, 2.52, 21.987], [6.804, 6.539, 20.207], [3.448, 2.845, 23.803], [3.448, 1.406, 22.278], [5.085, 4.11, 19.956], [6.948, 8.094, 23.804], [1.697, 5.246, 21.794], [1.698, 9.242, 23.378], [8.13, 5.045, 17.204], [3.468, 1.222, 20.235], [-0.053, 6.656, 22.276], [5.199, 9.242, 23.379], [-0.054, 1.406, 22.277], [1.698, 7.772, 21.986], [3.448, 0.036, 23.753], [9.846, 4.019, 19.103], [0.176, 6.314, 17.579], [1.894, 0.073, 19.66], [1.605, 3.392, 15.789], [6.947, 1.406, 22.278], [3.447, 6.657, 22.276], [5.243, 0.511, 19.44], [8.187, 5.773, 15.206], [5.753, 4.955, 13.762], [3.492, 2.884, 15.914], [5.153, 2.623, 18.652], [8.571, 7.606, 18.599], [3.992, 10.21, 15.031], [1.499, 4.707, 13.65], [6.555, 0.746, 15.997], [8.697, 0.201, 15.863], [5.476, 2.639, 15.778], [6.95, 6.825, 13.469], [7.241, 9.26, 14.702], [3.605, 9.431, 19.203], [7.486, 2.185, 17.374], [3.983, 6.38, 15.858], [3.23, 3.792, 20.359], [8.351, 9.185, 19.836], [3.499, 9.497, 16.998]]}, "run_times": ["melt and quench of 2 cells with the learned potential PET-MAD, 64 runs (162 atoms): 2,402 to 5,779 s each on 4 vCPUs (AMD EPYC, Intel Xeon).", "r²SCAN relaxation, 122 runs (162 atoms): 155 to 1,559 s each on 16 vCPUs (AMD EPYC, Intel Xeon).", "HSE06 single point, 3 runs (162 atoms): 502 to 911 s each on 16 vCPUs (AMD EPYC, Intel Xeon)."]}